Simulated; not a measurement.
{"formula": "Nb4InSnC2", "space_group": "P-6m2", "property": "Mössbauer parameters", "of": {"nucleus": "119Sn"}, "method": {"name": "r²SCAN", "program": "dft", "known_error": "In our tests its isomer shifts missed 27 measured ones by 0.12 mm/s on average, and its splittings were typically a quarter off, and too large for tin(II)."}, "notes": ["The parameters are for atoms at rest. Velocities are for the γ ray of 23.87 keV. The splitting has the sign of eQVzz, for the excited level's tabulated quadrupole moment Q of −132 mb (Stone, IAEA, INDC(NDS)-0833, 2021).", "The isomer shift is against CaSnO₃ or SnO₂, from the density at the nucleus by a straight line that is fitted to the measured shifts of 27 sites. How well it ranks similar crystals hasn't been tested.", "Spin–orbit coupling is left out, which can move the gradients at and beside In and Sn. In our tests it moved some heavy elements' by next to nothing, and Bi's in Bi₂Se₃ by over half."], "values": {"sites": {"Sn": {"isomer_shift_mm_per_s": 1.94, "quadrupole_splitting_mm_per_s": 2.11, "Vzz_1e21_V_per_m2": -25.4, "asymmetry": 0, "Vzz_axis": "along c"}}}, "structure": {"cell": {"a": 3.218, "c": 14.137}, "sites": [["Nb", "2g", 0, 0, 0.3355], ["Nb", "2h", "1/3", "2/3", 0.1699], ["In", "1a", 0, 0, 0], ["Sn", "1d", "1/3", "2/3", 0.5], ["C", "2i", "2/3", "1/3", 0.2519]], "relaxed_in": "r²SCAN", "starting_structure": "a calculated one from the Open Quantum Materials Database"}, "ground_state": {"method": "r²SCAN", "program": "dft", "energy_above_hull_meV_per_atom": 6, "magnetic_order": "none"}, "notes_on_the_results": {"notes": ["By Löwdin's projections, Sn's valence shell holds 1.35 s and 2.77 p electrons, of which the p orbital along the axis of Vzz holds 1.14 electrons, and the two across it 0.81 each on average. These counts move charge from anions to cations, so they compare only between sites with like neighbours, and to about 0.03 electron. In our tests such counts followed large changes of a gradient, but not always those of about 10%. In a few test crystals an s electron was worth about +3.6 mm/s of shift, and a p electron −0.4."]}, "run_times": {"this_property": ["r²SCAN single point with electric field gradients (8 atoms, 3,750 k-points): 18 s on 16 vCPUs (AMD EPYC).", "r²SCAN single point with electric field gradients (8 atoms, 2,000 k-points): 31 s on 4 vCPUs (AMD EPYC).", "r²SCAN single point (8 atoms, 900 k-points): 25 s on 4 vCPUs (AMD EPYC).", "Together these used 8.5 vCPU-minutes."]}}